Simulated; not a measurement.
{"formula": "Pb4(BO3)2(SO4)", "space_group": "P2_1/c", "property": "an insulator's quasiparticle gap, as photoemission measures it", "method": {"name": "G₀W₀, starting from the crystal as relaxed in r²SCAN", "program": "dft", "settings": {"start": "PBE"}, "as_run": ["G₀W₀ from PBE, by the DFT code, on the structure that r²SCAN relaxed in the DFT code, with the screening's full dependence on frequency and without spin–orbit coupling or phonons."], "by_quantity": ["band gap, least direct gap: G₀W₀ from PBE"], "in_general": "One step of many-body perturbation theory corrects a starting functional's band edges for screened exchange and correlation. Excitons, phonons and spin–orbit coupling, which usually lower absorption edges, are left out. Started from r²SCAN it averaged 0.1 eV above 24 simple solids' measured gaps, and started from HSE06 0.3, scattering by 0.2. From r²SCAN, shallow filled d levels left gaps too narrow, by 1.4 eV in CuCl and 0.5 in ZnO, probably partly because our basis is incomplete. The DFT code calculates the quasiparticle levels. Our own scripts extrapolate them in plane waves and k-points, interpolate the corrections onto the crystal's denser bands, and for heavy atoms may estimate spin–orbit coupling from its effect in r²SCAN.", "caveats": ["One step of GW depends on its start. From PBE it usually leaves gaps too narrow, most with shallow filled d levels, or where it more than doubles PBE's gap."]}, "notes": ["G₀W₀ from PBE, by the DFT code, on the structure that r²SCAN relaxed in the DFT code, with the screening's full dependence on frequency and without spin–orbit coupling or phonons."], "structure": {"cell": {"a": 6.983, "b": 15.913, "c": 9.572, "beta": 109.64}, "sites": [["Pb", "4e", 0.0023, 0.1816, 0.4241], ["Pb", "4e", 0.138, 0.062, 0.7944], ["Pb", "4e", 0.35, 0.0682, 0.2014], ["Pb", "4e", 0.4535, 0.6718, 0.9118], ["B", "4e", 0.2044, 0.2447, 0.2267], ["B", "4e", 0.267, 0.5025, 1.0003], ["S", "4e", 0.289, 0.6326, 0.5109], ["O", "4e", 0.0594, 0.2015, 0.7439], ["O", "4e", 0.0925, 0.5961, 0.5051], ["O", "4e", 0.1819, 0.5095, 0.8475], ["O", "4e", 0.2316, 0.0676, 0.5736], ["O", "4e", 0.257, 0.2445, 0.1014], ["O", "4e", 0.2835, 0.1828, 0.3337], ["O", "4e", 0.2983, 0.7236, 0.5514], ["O", "4e", 0.3173, 0.624, 0.3649], ["O", "4e", 0.3904, 0.5667, 0.0764], ["O", "4e", 0.4569, 0.5898, 0.6287]], "relaxed_in": "r²SCAN", "starting_structure": "a measured one from the Crystallography Open Database"}, "values": {"band_gap_by_G₀W₀_from_PBE_in_eV": 4.78, "least_direct_gap_by_G₀W₀_from_PBE_in_eV": 4.9, "excess_of_the_least_direct_gap_over_the_band_gap_by_G₀W₀_from_PBE_in_eV": 0.12}, "notes_on_the_results": {"notes": ["Band gap by G₀W₀: 4.78 eV, indirect, from the zone-boundary point k = (0, 0.5, 0.5) to Γ. The least direct gap is 4.90 eV, at Γ. Here k is in the reciprocal axes of the conventional cell.", "In PBE, G₀W₀'s two edge states lie 3.09 eV apart. With bare exact exchange in place of PBE's exchange and correlation they would lie 10.9 eV apart, so screening takes back 6.1 eV. The quasiparticles' weights Z are 0.77 at the top and 0.82 at the bottom.", "Convergence: 6 k-points, with the screening and the empty bands cut off at 100 eV, give an unconverged 4.29 eV. Extrapolating the mesh, from 3 and 6 points, changes that by −0.01 eV. Extrapolating the basis, by runs with harder PAW files and cutoffs of up to 260 eV on a coarser mesh, and by a remainder that is fitted to higher cutoffs in small cells, changes it by +0.50 eV. The numerical error is about ±0.09 eV, mostly from the basis.", "Spin–orbit coupling narrows r²SCAN's gap by 0.27 eV."], "on_the_method": {"caveats": ["The numerical error is about ±0.09 eV, mostly from the basis."], "uncertainty_of_the_calculation": {"band gap": "0.09 eV"}}}, "run_times": {"this_calculation": ["G₀W₀@PBE quasiparticle energies with their ground state, 5 runs (68 atoms): from 8.4 min (2 k-points, 2,767 bands, 105 eV screening cutoff) to 5.2 h (2 k-points, 9,856 bands, 260 eV screening cutoff) on 60 vCPUs, summing to 6.5 h.", "G₀W₀@PBE quasiparticle energies with their ground state (68 atoms, 2 k-points, 2,531 bands, 100 eV screening cutoff): 15 min on 16 vCPUs (Intel Xeon).", "r²SCAN single point with band energies (68 atoms, 12 k-points, bands at 3 k-points): 15 s on 16 vCPUs (AMD EPYC).", "r²SCAN+SOC single point with band energies (68 atoms, 12 k-points, with a search for the band edges over many further k-points): 2.9 min on 16 vCPUs (Intel Xeon).", "Together these used 392 vCPU-hours."]}}